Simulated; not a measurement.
{"formula": "CsTeSe3", "space_group": "P2_1/c", "property": "point defect", "of": {"defect": "interstitial H"}, "method": {"name": "r²SCAN+rVV10 supercell at one k-point, searched from several starting structures in PBEsol, corrected for its size, and set against HSE06's band edges", "program": "VASP 6.6.1, with our DFT code for the band edges and the permittivity, and pydefect 0.10.1 for the correction", "known_error": "This sort of defect wasn't checked systematically, but donors' levels deeper than 0.1 eV were 0.4 eV from measured ones on average, and anion vacancies' 0.6 eV; formation energies were 0.5 eV off for Schottky and Frenkel pairs, nearly all in halides, and a like calculation of neutral oxygen vacancies was 0.8 eV off."}, "notes": ["Charges from +1 to −1 were calculated, in a supercell of 60 atoms whose images lie 10.1 Å apart. There, at one mean-value k-point, away from Γ, VASP relaxed twelve defect structures with PBEsol, and then, with r²SCAN+rVV10, the best at each charge that the defect held. A relaxation stops, often at its first step in the second functional, once it is predicted to gain under 4 meV more in the first or 8 meV in the second, and that gain is counted. One that runs out of steps may have up to 50 meV left. The size correction (after Kumagai and Oba) uses a static permittivity of 8 to 23 by axis.", "H₂ is taken as no richer than at 1000 K and 1 bar, and all else is at 0 K.", "Only its likeliest places were calculated, so a lower one may have been missed. Only the nearest neighbours are listed, so longer bonds may be left out.", "The remaining notes are on the crystal's structure and ground state.", "Without spin–orbit coupling, a narrow gap in r²SCAN+rVV10 of a compound of Sb, Te, Hg or Tl can be too wide as well as too narrow."], "caution": "Some of these results are doubtful; see the notes after them.", "values": {"host_band_gap_eV": 1.3, "stable_charges": [1, -1], "further_charges_may_be_stable": true, "transition_levels": [{"charges": "+1/-1", "above_valence_band_eV": 0.31, "below_conduction_band_eV": 0.99}], "formation_energy_with_fermi_level_at_valence_band_top_eV": {"+1": 1.09, "-1": 1.72}, "formation_energy_with_fermi_level_in_mid_gap_eV": 1.07, "growth_for_these_energies": {"favours_the_defect": "most", "chemical_potentials_from_elements_at_0_K_eV": {"H": -0.71}, "in_equilibrium_with": ["H₂ gas at 1000 K and 1 bar"]}}, "structure": {"cell": {"a": 7.44, "b": 6.756, "c": 13.426, "beta": 95.66}, "sites": [["Cs", "4e", 0.1384, 0.1104, 0.3568], ["Te", "4e", 0.3762, 0.5663, 0.6246], ["Se", "4e", 0.1151, 0.5975, 0.4678], ["Se", "4e", 0.3469, 0.0059, 0.7095], ["Se", "4e", 0.4528, 0.1982, 0.5798]], "relaxed_in": "r²SCAN+rVV10", "starting_structure": "a calculated one from the Materials Project"}, "ground_state": {"method": "r²SCAN+rVV10", "program": "our DFT code", "energy_above_hull_meV_per_atom": 0, "magnetic_order": "none"}, "notes_on_the_results": {"notes": ["Aligned by the mean electrostatic potential, HSE06's valence-band top lies 0.18 eV below r²SCAN+rVV10's, and its conduction-band bottom 0.24 eV above r²SCAN+rVV10's, whose gap is 0.89 eV with the supercell's settings. These values leave out spin–orbit coupling, which narrows the ground state's gap by 0.02 eV. Unless it is said below, a deep level stays put while those edges move, so its depth changes by that edge's shift.", "The level (+1/−1) takes more than one electron at once, but there the charge 0 lies 0.05 eV higher with its hole self-trapped (and its self-interaction taken out), so near that a negative U isn't shown.", "At a charge of +1, it has 1 Se at 1.51 Å. At a charge of −1, it has 1 Se at 1.48 Å.", "The following capture's numbers are only for information, and aren't settled, since one of its two states is never stable. At a charge of 0 the defect can capture an electron from the conduction-band bottom, which frees 1.04 eV. The atoms then move, by 7.8 amu^½ Å in mass-weighted distance, and give 0.41 eV to phonons, so the emission peaks at 0.63 eV. Of that relaxation, 0.08 eV is the correction for the cell's size, mostly for the ions' polarisation beyond it. The motion and its forces are only those within the cell. By the forces that set off that motion, the phonons' mean energy is 36 meV, and so the Huang–Rhys factor is 11. That makes the band 0.28 eV wide at half its height in the cold, and 0.37 eV at 300 K. The two states' parabolas cross 0.25 eV up, which is the classical barrier to capture without light. Any error in HSE06's gap passes into these energies. This capture is at the level (0/−1), 0.26 eV above the valence-band top and 1.04 eV below the conduction-band bottom. That isn't among the levels above, since the state at a charge of 0 misses being stable by 0.05 eV where it comes nearest. In that state the hole traps itself. 42% of its orbital is on one Se, with 23% on one Te nearby. The Se's bond to Te, of 2.53 Å, lengthens by 0.01 Å, and its 2 bonds to Cs, of 3.52 to 3.71 Å, change by between −0.11 and +0.19 Å. The Se moves 0.26 Å relative to those neighbours.", "H is bonded at −1 as it is at +1, so it isn't a hydride there, and the two electrons are on the host.", "With the Fermi level at the valence-band top, the formation energy is 1.46 eV at a charge of 0. By these runs that charge is never stable."]}, "run_times": {"this_property": ["Our DFT code, r²SCAN single point (20 atoms, 18 k-points): 13 s on 4 vCPUs (Intel Xeon 6975P-C).", "Our DFT code, r²SCAN single point (20 atoms, 60 k-points): 12 s on 16 vCPUs (AMD EPYC).", "Our DFT code, r²SCAN single point with band energies, 4 runs (20 atoms): from 16 s (18 k-points, bands at 10 k-points) to 97 s (18 k-points, bands at 26 k-points) on 4 vCPUs, summing to 4.0 min.", "Our DFT code, HSE06 single point with band energies (20 atoms, 24 k-points, bands at 3 k-points): 6.1 min on 32 vCPUs (Intel Xeon).", "Our DFT code, r²SCAN DFPT Γ-point phonons, permittivity and Born charges with their ground state (20 atoms, 36 k-points, further k-points of its own for the field's response): 4.0 min on 16 vCPUs (AMD EPYC).", "pydefect, finite-size charge corrections, 37 runs: 2 to 5 s each on 4 vCPUs (AMD EPYC), summing to 1.9 min.", "Its runs, timed or not, include those on the perfect crystal, and any on an element, but not those behind its hull of competing phases."]}}